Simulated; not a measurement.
{"material": "amorphous SiO₂/largely crystalline HfO₂ with an oxide layer of 50% Hg and 50% Ta", "family": "dipole layers between amorphous silica and largely crystalline hafnia", "design": {"dopant": "Hg", "codopant": "Ta", "share": 50}, "added_cations_1e14_per_cm2": {"Hg": 3.63, "Ta": 3.63}, "method": "Learned potentials made this structure. NEP89 quenched the two films, and PET-MAD relaxed them, and then, with every mass set to 25 u, melted the middle of the stack at 5000 K, held it at 3200 K for 4.5 ps, cooled it to 1400 K in 9 ps and then to 100 K, and relaxed it. r²SCAN at 500 eV (PAW, Γ point, dipole correction) then relaxed it for up to 12 steps, towards 0.12 eV/Å. Atoms tagged 0 stayed where the potentials put them, and those tagged 2 moved as one body. The undoped stacks' and crystalline oxides' values were calculated beforehand in the DFT code, with the same PAW files. A threshold shift is the vacuum step of a blank, which is the same stack with a layer of HfO₂, less this stack's.", "check_against_measurements": "This method missed its check: for six elements, differences between mean shifts were 0.32 V off, where 0.25 was allowed and predicting no change gives 0.44. That supports a large change's direction, and not its size. The other quantities are unchecked. No measured shift was compared for Hg.", "limits": "There is no silicon channel, gate metal or fixed charge, and the layer was put at the interface by hand. The potentials have no explicit long-range electrostatics. PET-MAD's energies favour large dipoles more than r²SCAN's do, so it probably exaggerates differences between layers. The slab's free faces can set its gap. The melt's height is fixed by an assumed volume for each oxide, which the added thickness mostly repeats.", "note": "This is one small glass. Its step scatters from glass to glass by 0.6 to 1.2 V, depending on the layer, so only the mean of many is a prediction. A state's shares are as the DFT code divides it among the atoms, and another division would give other shares.", "zero_of_the_shifts": "The blank only adds HfO₂ to HfO₂, which should shift nothing, yet its vacuum step lies 0.26 ± 0.05 V from that of the stack with no layer, for an unknown cause. So the zero of these shifts is unsure by about that much, and those from the blank were mostly more negative than the measured ones.", "r2SCAN": {"vacuum_step_hafnia_less_silica_eV": -2.447, "slab_gap_eV": 1.433, "highest_filled_state_shares": {"Si": 0.04, "O": 0.83, "Hf": 0.0, "Hg": 0.13, "Ta": 0.0}, "lowest_empty_state_shares": {"Si": 0.01, "O": 0.47, "Hf": 0.04, "Hg": 0.39, "Ta": 0.1}, "threshold_shift_V": 0.831, "largest_force_left_eV_per_angstrom": 1.537, "dopants": {"Hg": {"effective_coordination_number": 2.3, "oxygen_bond_angstrom": 2.05, "share_of_its_oxygens_on_Si": 0.56, "share_of_its_oxygens_on_Hf": 0.22}, "Ta": {"effective_coordination_number": 4.86, "oxygen_bond_angstrom": 1.923, "share_of_its_oxygens_on_Si": 0.22, "share_of_its_oxygens_on_Hf": 0.5}}, "Si_O_Si_bridges": 43, "oxygens_on_one_Si": 10, "O_O_bonds": 0}, "structure_from_the_learned_potentials": {"cell_angstrom": [10.5, 10.5, 29.0], "elements": "Si O Si O O O O O O Si O O O O Si Si O Si O Si O O O O Si O Si Si O O Si O O Si Si Si O O O Si O Si O O O Si Si Si Si O O O O O O O O O O O Si Si O O Si O O Si O O O O Hf O O O O O O O O O O O Hf Hf Hf O Hf O O O O O Hf Hf O O Hf O Hf O O O Hf O O O O Hf Hf O O Hf O O O O Hf Hf O O Hf Hf O O Hf O O Hf O O O Hf Hf O O O Hf O Hf O Hf O O O O Hg Hg Ta O O O O Ta O Ta O O O Ta O Hg O O Hg", "tags": "1110101011001010111000011000011000001001101011011110011011100010000111001111212221121112122211122121222212112221222121112112111221111221122122221111111111111111111111", "positions_angstrom": [[5.998, 9.993, 10.523], [10.459, 1.039, 10.119], [2.409, 8.618, 11.327], [9.895, 1.526, 5.954], [7.448, 2.902, 13.802], [2.95, 8.216, 5.232], [3.671, 8.571, 12.259], [3.954, 6.67, 8.657], [0.663, 1.567, 12.649], [0.208, 0.397, 11.604], [7.539, 0.433, 5.186], [5.524, 9.154, 5.157], [1.446, 7.288, 11.47], [8.316, 4.594, 7.598], [8.141, 9.112, 12.328], [4.426, 3.384, 8.48], [1.458, 3.903, 13.274], [7.254, 4.486, 8.827], [2.271, 2.097, 10.136], [0.412, 2.685, 6.497], [1.203, 8.597, 7.143], [1.874, 0.763, 8.121], [1.94, 2.366, 6.081], [7.383, 5.917, 9.618], [8.158, 6.258, 11.032], [10.326, 4.081, 5.932], [7.068, 9.426, 5.627], [8.041, 10.284, 8.227], [0.317, 2.795, 8.126], [4.756, 0.584, 10.649], [1.99, 2.332, 13.212], [9.375, 7.399, 7.178], [2.1, 6.208, 6.726], [9.219, 7.242, 5.56], [4.06, 9.236, 5.887], [2.875, 1.327, 6.932], [3.913, 3.384, 16.378], [3.12, 4.274, 8.152], [8.546, 5.795, 5.235], [7.667, 4.09, 14.864], [6.672, 9.799, 11.997], [1.636, 7.568, 5.954], [5.424, 8.668, 9.8], [5.764, 4.244, 8.127], [7.621, 3.251, 9.795], [3.752, 1.886, 10.799], [8.265, 1.59, 6.063], [4.136, 8.263, 8.914], [0.512, 6.73, 10.267], [4.585, 3.064, 10.073], [7.359, 10.358, 9.677], [0.289, 7.352, 5.027], [3.415, 0.221, 5.888], [9.774, 5.867, 10.817], [2.827, 8.748, 9.736], [9.588, 9.929, 7.891], [7.502, 5.488, 12.242], [3.372, 2.121, 12.359], [9.334, 10.2, 12.058], [7.849, 1.303, 7.641], [10.303, 8.498, 7.941], [2.657, 5.803, 8.201], [1.429, 5.875, 9.247], [7.112, 9.356, 7.259], [8.732, 4.411, 6.054], [4.313, 8.902, 7.438], [8.168, 8.371, 5.026], [1.047, 1.718, 9.131], [1.451, 9.896, 11.613], [10.466, 8.047, 9.467], [4.19, 2.051, 7.577], [7.878, 3.098, 5.561], [4.326, 10.029, 18.555], [3.964, 0.559, 16.67], [4.206, 8.498, 19.984], [8.124, 3.473, 16.294], [0.704, 4.242, 23.973], [3.129, 8.371, 15.128], [4.205, 4.242, 23.973], [0.705, 9.491, 23.974], [9.457, 1.832, 21.964], [6.029, 0.783, 18.453], [9.424, 0.745, 18.352], [7.705, 9.49, 23.973], [7.635, 9.9, 18.736], [9.494, 1.934, 16.662], [5.884, 7.239, 19.725], [4.206, 9.49, 23.973], [2.561, 7.236, 19.788], [5.956, 9.808, 22.154], [5.954, 1.835, 21.964], [9.456, 9.807, 22.153], [7.638, 8.382, 20.109], [6.287, 4.883, 15.294], [0.7, 4.64, 18.728], [2.454, 8.34, 23.544], [4.202, 7.05, 23.911], [4.225, 0.672, 20.297], [9.456, 3.091, 23.546], [3.981, 6.207, 16.547], [4.206, 5.675, 22.443], [7.707, 4.241, 23.974], [7.708, 7.049, 23.914], [4.207, 1.801, 23.921], [9.463, 7.337, 19.785], [2.455, 4.56, 22.155], [4.21, 6.024, 20.28], [0.801, 8.431, 19.767], [9.456, 4.555, 22.151], [5.956, 3.09, 23.547], [9.456, 8.34, 23.545], [7.834, 0.614, 20.357], [0.705, 7.049, 23.918], [4.207, 0.428, 22.448], [2.45, 7.086, 21.96], [4.064, 3.166, 19.903], [0.706, 1.8, 23.919], [0.613, 0.662, 20.296], [7.781, 4.609, 18.617], [0.644, 9.851, 18.285], [2.457, 1.838, 21.966], [9.496, 5.848, 18.354], [9.498, 2.016, 19.961], [2.455, 3.092, 23.548], [9.292, 8.773, 18.293], [5.976, 8.773, 18.214], [2.411, 2.087, 19.892], [5.957, 4.558, 22.156], [5.956, 7.083, 21.962], [5.794, 2.245, 19.815], [7.7, 5.868, 20.258], [0.715, 3.272, 20.261], [7.68, 3.174, 20.038], [7.707, 0.425, 22.446], [0.705, 5.677, 22.444], [6.258, 5.984, 18.073], [1.963, 3.075, 18.042], [7.706, 1.799, 23.916], [0.707, 0.428, 22.447], [0.707, 5.933, 20.35], [7.708, 5.674, 22.444], [9.459, 7.083, 21.962], [5.955, 8.34, 23.544], [2.457, 9.812, 22.156], [8.27, 0.511, 16.093], [9.562, 3.302, 18.306], [0.703, 8.608, 16.556], [7.469, 3.246, 11.792], [9.693, 8.734, 15.214], [5.129, 4.746, 16.788], [0.338, 3.464, 15.831], [2.768, 8.568, 17.968], [1.975, 6.1, 18.158], [0.794, 0.932, 16.585], [0.356, 4.743, 14.579], [1.185, 6.194, 15.321], [2.421, 7.413, 16.406], [8.172, 8.724, 13.897], [8.234, 7.874, 11.299], [9.002, 5.029, 14.432], [2.622, 1.811, 16.593], [2.399, 1.857, 14.685], [6.456, 0.308, 15.049], [6.028, 3.554, 18.103], [2.4, 0.6, 18.483], [4.538, 9.711, 13.789]]}, "structure_after_r2SCAN": {"cell_angstrom": [10.5, 10.5, 29.0], "elements": "Si O Si O O O O O O Si O O O O Si Si O Si O Si O O O O Si O Si Si O O Si O O Si Si Si O O O Si O Si O O O Si Si Si Si O O O O O O O O O O O Si Si O O Si O O Si O O O O Hf O O O O O O O O O O O Hf Hf Hf O Hf O O O O O Hf Hf O O Hf O Hf O O O Hf O O O O Hf Hf O O Hf O O O O Hf Hf O O Hf Hf O O Hf O O Hf O O O Hf Hf O O O Hf O Hf O Hf O O O O Hg Hg Ta O O O O Ta O Ta O O O Ta O Hg O O Hg", "tags": "1110101011001010111000011000011000001001101011011110011011100010000111001111212221121112122211122121222212112221222121112112111221111221122122221111111111111111111111", "positions_angstrom": [[5.992, 9.971, 10.522], [10.401, 0.983, 10.054], [2.396, 8.677, 11.284], [9.895, 1.526, 5.954], [7.355, 2.707, 13.72], [2.95, 8.216, 5.232], [3.695, 8.793, 12.228], [3.954, 6.67, 8.657], [0.532, 1.536, 12.566], [0.092, 0.341, 11.531], [7.539, 0.433, 5.186], [5.524, 9.154, 5.157], [1.517, 7.307, 11.465], [8.316, 4.594, 7.598], [8.041, 9.052, 12.321], [4.426, 3.384, 8.48], [1.463, 3.802, 13.18], [7.258, 4.449, 8.814], [2.22, 2.059, 10.16], [0.412, 2.685, 6.497], [1.203, 8.597, 7.143], [1.874, 0.763, 8.121], [1.94, 2.366, 6.081], [7.406, 5.837, 9.665], [8.147, 6.18, 11.09], [10.326, 4.081, 5.932], [7.068, 9.426, 5.627], [8.041, 10.284, 8.227], [0.317, 2.795, 8.126], [4.755, 0.571, 10.584], [1.909, 2.232, 13.052], [9.375, 7.399, 7.178], [2.1, 6.208, 6.726], [9.219, 7.242, 5.56], [4.06, 9.236, 5.887], [2.875, 1.327, 6.932], [4.035, 2.945, 16.152], [3.12, 4.274, 8.152], [8.546, 5.795, 5.235], [7.632, 3.925, 14.718], [6.576, 9.781, 12.049], [1.636, 7.568, 5.954], [5.423, 8.635, 9.82], [5.764, 4.244, 8.127], [7.604, 3.161, 9.722], [3.734, 1.843, 10.743], [8.265, 1.59, 6.063], [4.153, 8.255, 8.898], [0.526, 6.738, 10.28], [4.538, 3.068, 10.081], [7.362, 10.327, 9.696], [0.289, 7.352, 5.027], [3.415, 0.221, 5.888], [9.803, 5.905, 10.912], [2.852, 8.783, 9.726], [9.588, 9.929, 7.891], [7.516, 5.362, 12.271], [3.35, 1.991, 12.328], [9.249, 10.133, 12.041], [7.849, 1.303, 7.641], [10.303, 8.498, 7.941], [2.657, 5.803, 8.201], [1.438, 5.877, 9.266], [7.112, 9.356, 7.259], [8.732, 4.411, 6.054], [4.313, 8.902, 7.438], [8.168, 8.371, 5.026], [1.016, 1.699, 9.112], [1.382, 9.894, 11.602], [10.473, 8.05, 9.48], [4.19, 2.051, 7.577], [7.878, 3.098, 5.561], [4.367, 9.538, 18.453], [4.143, 0.158, 15.882], [4.263, 8.117, 19.857], [8.128, 3.33, 16.183], [0.74, 3.826, 23.775], [3.374, 7.949, 15.113], [4.242, 3.827, 23.775], [0.742, 9.076, 23.776], [9.494, 1.417, 21.766], [6.013, 0.381, 18.203], [9.353, 0.404, 18.102], [7.742, 9.075, 23.775], [7.669, 9.494, 18.589], [9.498, 1.727, 16.458], [5.938, 6.81, 19.577], [4.243, 9.075, 23.775], [2.576, 6.855, 19.649], [5.993, 9.393, 21.956], [5.99, 1.42, 21.766], [9.493, 9.392, 21.955], [7.7, 7.998, 19.936], [6.238, 4.681, 15.169], [0.718, 4.296, 18.526], [2.491, 7.925, 23.346], [4.239, 6.635, 23.713], [4.234, 0.262, 20.1], [9.493, 2.676, 23.348], [3.947, 5.806, 16.492], [4.242, 5.26, 22.245], [7.744, 3.826, 23.776], [7.744, 6.634, 23.716], [4.244, 1.386, 23.722], [9.507, 6.952, 19.622], [2.492, 4.144, 21.957], [4.232, 5.641, 20.054], [0.803, 8.065, 19.605], [9.493, 4.14, 21.953], [5.992, 2.675, 23.349], [9.493, 7.924, 23.347], [7.832, 0.238, 20.153], [0.742, 6.634, 23.72], [4.244, 0.013, 22.25], [2.486, 6.671, 21.762], [4.139, 2.783, 19.777], [0.743, 1.385, 23.721], [0.745, 0.268, 19.935], [7.818, 4.219, 18.408], [0.633, 9.503, 18.138], [2.494, 1.423, 21.767], [9.521, 5.492, 18.183], [9.54, 1.636, 19.76], [2.492, 2.677, 23.35], [9.358, 8.425, 18.108], [6.02, 8.357, 18.057], [2.504, 1.728, 19.683], [5.994, 4.143, 21.957], [5.993, 6.668, 21.764], [5.856, 1.84, 19.639], [7.715, 5.478, 20.063], [0.772, 2.87, 20.03], [7.737, 2.775, 19.84], [7.744, 0.01, 22.248], [0.742, 5.262, 22.246], [6.31, 5.606, 17.893], [2.053, 2.798, 17.829], [7.742, 1.384, 23.718], [0.744, 0.012, 22.249], [0.751, 5.546, 20.153], [7.744, 5.259, 22.246], [9.496, 6.668, 21.764], [5.992, 7.925, 23.345], [2.493, 9.396, 21.958], [8.169, 0.437, 15.763], [9.604, 2.948, 18.138], [0.788, 8.405, 16.333], [7.428, 3.074, 11.699], [9.761, 8.544, 15.009], [5.148, 4.433, 16.677], [0.369, 3.345, 15.744], [2.734, 8.277, 17.894], [1.941, 5.802, 17.973], [0.781, 0.746, 16.465], [0.311, 4.613, 14.446], [1.219, 6.029, 15.158], [2.427, 7.093, 16.307], [8.131, 8.611, 13.882], [8.121, 7.817, 11.306], [8.974, 4.843, 14.342], [2.626, 1.598, 16.392], [2.244, 1.659, 14.529], [6.223, 0.558, 15.609], [6.05, 3.161, 17.953], [2.75, 0.384, 18.008], [3.887, 9.864, 13.969]]}, "run_times": ["melt and quench of 2 cells with the learned potential PET-MAD, 64 runs (166 atoms): 2,967 to 5,848 s each on 4 vCPUs (AMD EPYC, Intel Xeon).", "r²SCAN relaxation, 120 runs (166 atoms): 178 to 1,209 s each on 16 vCPUs (AMD EPYC, Intel Xeon).", "HSE06 single point, 3 runs (166 atoms): 631 to 930 s each on 16 vCPUs (AMD EPYC, Intel Xeon)."]}